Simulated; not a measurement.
{"formula": "Cr2Rh3Ir3", "space_group": "P-6m2", "property": "relaxed structure and formation energy", "method": {"name": "r²SCAN", "program": "dft", "known_error": "On magnetic metals in our tests, it missed measured formation enthalpies by 0.08 eV per atom and volumes by 2% on average. Its competing phases and elements may have used any of our builds. Put on one zero, their energies agreed within 0.13 meV per atom in nine of ten, but about one magnetic run in fifty ended in another state."}, "notes": ["A learned potential took the relaxation's first steps, and DFT finished it. No distortion of lower symmetry was looked for, except any that an order of spins or orbitals brings, so the crystal may be unstable against one.", "The values with spin–orbit coupling rest on a further run, with no atom moved and the spins started along c. All the others leave it out.", "The hull is built from a list of measured and predicted phases of these elements, in the same method. Most of those were relaxed by a learned potential and then loosely by DFT, which in a few left the potential's cell as it was.", "In our tests the cohesive energies of 22 transition metals missed by 0.4 eV per atom on average, and a compound carries its elements' errors in proportion.", "The states at the Fermi level are averaged over about 0.1 eV.", "A label such as Cr1 counts that element's sites, in the structure's order.", "The formation energy is relative to antiferromagnetic bcc Cr, fcc Rh and fcc Ir.", "r²SCAN puts the magnetic metals Cr, Fe and Co too low in energy beside many of their compounds, so one that has been made can seem unstable, most of all where that element is among its competing phases. In our tests, the formation energies of CoSb, Co₂P, Zr₂Co, HfCo₂, FeGe, FeSi and Cr₃Si lay about 0.1 to 0.2 eV per atom above measured ones, but those of Pt's alloys with Cr or Fe (CrPt₃, FePt, FePt₃ and Fe₃Pt) lay about as far below.", "r²SCAN can give a metal moments that are too large, or that the real one lacks, and can choose the wrong order."], "caution": "Some of these results are doubtful; see the notes after them.", "structure": {"cell": {"a": 5.397, "c": 4.312}, "sites": [["Cr", "1a", 0, 0, 0], ["Cr", "1d", "1/3", "2/3", 0.5], ["Rh", "3j", 0.4992, 0.5008, 0], ["Ir", "3k", 0.8347, 0.1653, 0.5]], "relaxed_in": "r²SCAN", "before_relaxation": {"source": "a calculated one from the Open Quantum Materials Database", "space_group": "P-6m2", "cell": {"a": 5.409, "c": 4.293}, "sites": [["Cr", "1a", 0, 0, 0], ["Cr", "1d", "1/3", "2/3", 0.5], ["Rh", "3j", 0.498, 0.502, 0], ["Ir", "3k", 0.8356, 0.1644, 0.5]]}}, "values": {"formation_energy_eV_per_atom": -0.172, "energy_above_hull_meV_per_atom": 30, "cohesive_energy_eV_per_atom": 5.76, "band_gap_eV": 0.0, "states_at_fermi_level_per_eV_per_atom": 0.89, "unenhanced_sommerfeld_coefficient_mJ_per_K2_per_mol_of_atoms": 2.09, "density_g_per_cm3": 15.1, "volume_Å3_per_atom": 13.6, "magnetic_order": "ferrimagnetic", "kind_of_order_is_decided_in_this_method": false, "net_moment_μB_per_formula_unit": 1.17, "formation_energy_with_spin_orbit_eV_per_atom": -0.177, "band_gap_with_spin_orbit_eV": 0.0, "states_at_fermi_level_with_spin_orbit_per_eV_per_atom": 0.89, "dimensions_of_bonding": 3, "is_polar": false, "nearest_neighbours_Å": {"Cr–Ir": 2.65, "Cr–Rh": 2.66}, "neighbours": {"Cr1": "6 Ir at 2.65 Å and 6 Rh at 2.70 Å [anticuboctahedron]", "Cr2": "6 Rh at 2.66 Å and 6 Ir at 2.70 Å [anticuboctahedron]", "Rh": "4 Cr (2 at 2.66 and 2 at 2.70 Å), 4 Ir at 2.67 Å and 4 Rh (2 at 2.69 and 2 at 2.71 Å) [anticuboctahedron]", "Ir": "4 Cr (2 at 2.65 and 2 at 2.70 Å), 4 Rh at 2.67 Å and 4 Ir (2 at 2.68 and 2 at 2.72 Å) [anticuboctahedron]"}, "shortest_distances_of_other_pairs_Å": {"Cr–Cr": 3.79}, "lowest_mixture_of_other_formulas": [{"formula": "CrIr3", "space_group": "Pm-3m", "share_of_atoms": 0.5, "formation_energy_eV_per_atom": -0.249, "structure_is_from": "the Materials Project"}, {"formula": "CrRh3", "space_group": "Pm-3m", "share_of_atoms": 0.5, "formation_energy_eV_per_atom": -0.155, "structure_is_from": "the Materials Project"}], "energy_above_that_mixture_meV_per_atom": 30}, "notes_on_the_results": {"notes": ["Another structure of this formula, one from our own calculations in space group Amm2, lies 4 meV per atom below the crystal, which counts as a tie, and has nearly the same volume.", "The magnetic order is undecided, since the lowest states are too close to rank with confidence.", "In its magnetic order, a distortion shifts atoms by up to 0.01 Å, which is averaged out in the structure that is given."]}, "run_times": {"relaxation_and_ground_state": ["The learned potential PET-OMat, first guess at the structure, which DFT may not use (8 atoms): 10 s on 4 vCPUs (AMD EPYC).", "r²SCAN single point, 2 runs (8 atoms, spin-polarised): 33 s (150 k-points) and 48 s (576 k-points, light settings) on 4 vCPUs (AMD EPYC).", "r²SCAN relaxation, 4 runs (spin-polarised): from 15 s (8 atoms, 441 k-points, 5 steps) to 1.8 min (32 atoms, 90 k-points, 5 steps) on 16 vCPUs (AMD EPYC), summing to 2.7 min.", "r²SCAN single point, 7 runs (8 atoms): from 8 s (576 k-points, light settings) to 43 s (972 k-points, spin-polarised) on 4 vCPUs (AMD EPYC), summing to 3.0 min.", "r²SCAN single point, 11 runs (spin-polarised): from 11 s (16 atoms, 320 k-points, light settings) to 95 s (32 atoms, 300 k-points) on 16 vCPUs (AMD EPYC), summing to 8.1 min.", "r²SCAN single point with band energies (16 atoms, 500 k-points, bands at 188 k-points, spin-polarised): 99 s on 16 vCPUs (AMD EPYC).", "r²SCAN single point with density of states (16 atoms, 108 k-points, 864-point k-mesh for the density of states, spin-polarised): 41 s on 16 vCPUs (AMD EPYC).", "r²SCAN+SOC single point with density of states (16 atoms, 108 k-points, 864-point k-mesh for the density of states): 3.3 min on 16 vCPUs (AMD EPYC).", "Together these used 4.7 vCPU-hours."]}}